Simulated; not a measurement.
{"formula": "Sr2Ir3CuGa4", "space_group": "P-4m2", "property": "surface energy and work function", "of": {"face": "(1 0 0)", "terminations": ["SrIrCuGa2, with SrIr2Ga2 at 2.15 Å beneath it as cut", "SrIr2Ga2, with SrIrCuGa2 at 2.15 Å beneath it as cut"]}, "method": {"name": "r²SCAN on a slab", "program": "dft", "known_error": "In our r²SCAN tests, work functions were 0.2 eV too low on average and up to 0.7 (37 faces of 16 crystals), and five elements' mean surface energies within 21% of measurement; compounds' are untested."}, "notes": ["The surface stress is rough: in our test on one face of a metal, it went from 0.8 to 1.9 N/m with the mesh and the thickness.", "The cut breaks 13.6 Sr–Ga (3.30 to 3.36 Å), 11.3 Sr–Ir (3.29 to 3.33 Å), 6.8 Ir–Ga (2.50 to 2.53 Å), 4.5 Ga–Ga (3.04 Å), 4.5 Ir–Cu (3.04 Å), 2.3 Cu–Ga (2.50 Å) and 2.3 Sr–Cu (3.33 Å) bonds per nm², for the two new faces together.", "The slab's two sides differ, so its energy and stress are their means, and any pair of numbers is in the order of the terminations.", "The slab is bare and stoichiometric. A learned potential (PET-OMat) chose its cut and starting positions, from which r²SCAN relaxed it, with its middle held. A reconstruction may have been missed, and no other thickness was tried.", "The values leave out spin–orbit coupling."], "values": {"mean_surface_energy_J_per_m2": 1.12, "work_function_eV": [3.54, 3.7], "mean_tensile_surface_stress_averaged_over_directions_N_per_m": 0.8, "outer_atoms_move_out_from_slab_middle_A": [{"Sr": -0.11, "Ir": 0.0, "Cu": -0.48, "Ga": {"least": -0.08, "greatest": 0.04}}, {"Sr": 0.06, "Ir": {"least": -0.41, "greatest": -0.01}, "Ga": {"least": 0.02, "greatest": 0.16}}]}, "structure": {"cell": {"a": 4.302, "c": 10.248}, "sites": [["Sr", "2g", 0, 0.5, 0.2476], ["Ir", "1a", 0, 0, 0], ["Ir", "2g", 0, 0.5, 0.6299], ["Cu", "1b", 0.5, 0.5, 0], ["Ga", "1c", 0.5, 0.5, 0.5], ["Ga", "1d", 0, 0, 0.5], ["Ga", "2g", 0, 0.5, 0.8765]], "relaxed_in": "r²SCAN", "starting_structure": "a calculated one from the Alexandria database", "slab": {"atoms": 30, "thickness_A": 12.9, "surface_cell": {"a": 4.3, "b": 10.25, "gamma": 90.0}}}, "ground_state": {"method": "r²SCAN", "program": "dft", "energy_above_hull_meV_per_atom": 50, "magnetic_order": "none"}, "run_times": {"this_property": ["The learned potential PET-OMat, first guess at the structure, which DFT may not use (10 atoms): 9 s on 4 vCPUs (AMD EPYC).", "The learned potential PET-OMat, screening and relaxations of candidate slabs, 3 runs (at most 112 atoms): from 33 s (1 face) to 5.0 min (13 faces) on 16 vCPUs (AMD EPYC), summing to 6.4 min.", "r²SCAN relaxation in a fixed cell, 3 runs (cell with vacuum): from 36 s (30 atoms, 36 k-points, 5 steps) to 2.3 min (40 atoms, 24 k-points, 6 steps) on 16 vCPUs, summing to 3.6 min.", "r²SCAN single point, 6 runs: from 21 s (10 atoms, 1,183 k-points) to 91 s (30 atoms, 78 k-points, cell with vacuum) on 16 vCPUs, summing to 5.7 min.", "Together these used 4.2 vCPU-hours.", "These runs were for 3 cuts of its faces together."]}}